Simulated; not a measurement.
{"formula": "CuNiP2O7", "space_group": "P-1", "property": "effective masses", "method": {"name": "r²SCAN+U without spin–orbit coupling or phonons, as the bare bands' conductivity masses, averaged over each edge's carriers at 300 K", "program": "The DFT code and BoltzTraP2 26.3.1"}, "notes": ["A carrier's mass is the harmonic mean over directions.", "The distance to the next band is the least at one k-point, among the states within 0.1 eV of the edge.", "The moments are held in their order, which a real crystal may have lost at 300 K. Another order, even of nearly the same energy, can halve or double a heavy mass.", "Values are capped at 50 mₑ. A heavier mass is only rough, and the interpolation's noise can make it far too light.", "These masses can depend strongly on the U, and with the same U two codes differed by a quarter in one of our tests. Real carriers in such a crystal may hop as small polarons, which are left out.", "The remaining notes are on the crystal's structure and ground state.", "r²SCAN+U can choose the wrong magnetic order, or give one to a crystal that really has none."], "caution": "Some of these results are doubtful; see the notes after them.", "structure": {"cell": {"a": 5.338, "b": 6.327, "c": 7.381, "alpha": 81.28, "beta": 87.99, "gamma": 71.84}, "sites": [["Cu", "2i", 0.2302, 0.3418, 0.3165], ["Ni", "2i", 0.1619, 0.8413, 0.8543], ["P", "2i", 0.2731, 0.3019, 0.8772], ["P", "2i", 0.3204, 0.8108, 0.4121], ["O", "2i", 0.1006, 0.5473, 0.8213], ["O", "2i", 0.1025, 0.1494, 0.9272], ["O", "2i", 0.15, 0.0483, 0.3311], ["O", "2i", 0.1997, 0.6312, 0.3909], ["O", "2i", 0.4046, 0.8057, 0.6105], ["O", "2i", 0.4055, 0.2294, 0.6906], ["O", "2i", 0.4751, 0.2821, 0.02]], "relaxed_in": "r²SCAN+U (U = 2.4 eV on Ni)", "starting_structure": "a guess, made by putting other elements into another crystal's structure, and relaxing or resizing it with learned potentials"}, "values": {"electron_mass_mₑ": 22, "electron_masses_by_direction_mₑ": {"at 12° from a": 12, "at 7° from the normal to the ac plane": 22, "at 15° from c": "over 50"}, "electron_density_of_states_mass_mₑ": 11, "effective_density_of_conduction_states_at_300_K_per_cm3": 9.4e+20, "distance_to_the_next_conduction_band_of_its_spin_eV": 0.03, "hole_mass_mₑ": 25, "hole_masses_by_direction_mₑ": {"at 10° from a": 18, "at 18° from b": 23, "at 15° from the normal to the ab plane": 44}, "hole_density_of_states_mass_mₑ": 15, "effective_density_of_valence_states_at_300_K_per_cm3": 1.5e+21, "distance_to_the_next_valence_band_of_its_spin_eV": 0.0}, "ground_state": {"method": "r²SCAN+U", "program": "dft", "energy_above_hull_meV_per_atom": 0, "magnetic_order": "antiferromagnetic"}, "notes_on_the_results": {"notes": ["Electrons: 11.7 mₑ at 12° from a, 21.8 at 7° from the normal to the ac plane and 130 at 15° from c, with a harmonic mean of 21.6. Their density-of-states mass, with all bands and valleys, is 11.2 mₑ. At the edge's own wavevector, the next band of its spin lies 0.12 eV higher. Among the states within 0.1 eV of the edge, that vertical distance falls to about 0.03 eV.", "The gap of these bands, 1.73 eV, is well under HSE06's, 3.93, but HSE06 can overstate the gaps of such compounds, so either may be the nearer.", "The magnetic cell is twice as large as the crystal's primitive cell. That folds the bands, so the next band can be the same one, brought from another wavevector.", "The remaining notes are on the crystal's structure and ground state.", "The crystal has moments on Cu, which has no U, and in our tests on such compounds the gap in r²SCAN+U was typically a third of HSE06's."], "on_the_method": {"known_error": "We have no test on magnets or on bands as narrow as its electrons' and holes', whose masses depend strongly on the functional and the U, and whose real carriers often hop as small polarons."}}, "run_times": {"this_property": ["r²SCAN+U single point with band energies, 7 runs (44 atoms, 96 k-points, spin-polarised): from 53 s (bands at 1 k-point) to 2.8 min (bands at 160 k-points) on 16 vCPUs (AMD EPYC), summing to 15 min.", "BoltzTraP2, band interpolation and Boltzmann transport (44 atoms, 22 bands, 233 irreducible k-points): 10 s on 4 vCPUs (AMD EPYC).", "Together these used 4.0 vCPU-hours."]}}